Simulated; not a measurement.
{"material": "amorphous SiO₂/largely crystalline HfO₂ with an oxide layer of 50% P and 50% Y", "family": "dipole layers between amorphous silica and largely crystalline hafnia", "design": {"dopant": "P", "codopant": "Y", "share": 50}, "added_cations_1e14_per_cm2": {"P": 3.63, "Y": 3.63}, "method": "Learned potentials made this structure. NEP89 quenched the two films, and PET-MAD relaxed them, and then, with every mass set to 25 u, melted the middle of the stack at 5000 K, held it at 3200 K for 4.5 ps, cooled it to 1400 K in 9 ps and then to 100 K, and relaxed it. r²SCAN at 500 eV (PAW, Γ point, dipole correction) then relaxed it for up to 12 steps, towards 0.12 eV/Å. Atoms tagged 0 stayed where the potentials put them, and those tagged 2 moved as one body. A threshold shift is the vacuum step of a blank, which is the same stack with a layer of HfO₂, less this stack's. In trials with P alone, no chain of bonds joined the silica to the hafnia in 3 of 16 cells. The shift of such a cell is that of two separate faces with the oxide between them, and not of a bonded gate stack.", "check_against_measurements": "This method missed its check: for six elements, differences between mean shifts were 0.32 V off, where 0.25 was allowed and predicting no change gives 0.44. That supports a large change's direction, and not its size. The other quantities are unchecked. No measured shift was compared for P. Measured with Y alone, in other stacks: −0.14 V for 0.1 nm of its oxide, and −0.22 V for 0.7 nm (Zheng et al., IEEE Transactions on Electron Devices, 2022).", "limits": "There is no silicon channel, gate metal or fixed charge, and the layer was put at the interface by hand. The potentials have no explicit long-range electrostatics. PET-MAD's energies favour large dipoles more than r²SCAN's do, so it probably exaggerates differences between layers. The slab's free faces can set its gap.", "note": "This is one small glass. Its step scatters by about 0.8 V from glass to glass, so only the mean of many is a prediction. A state's shares are as the DFT code divides it among the atoms, and another division would give other shares.", "caution": "Some of these results are doubtful; see the notes after them.", "zero_of_the_shifts": "The blank only adds HfO₂ to HfO₂, which should shift nothing, yet its vacuum step lies 0.26 ± 0.05 V from that of the stack with no layer, for an unknown cause. So the zero of these shifts is unsure by about that much, and those from the blank were mostly more negative than the measured ones.", "threshold_shift_of_all_cells_V": {"mean": -0.352, "standard_error": 0.103, "cells": 126, "mean_from_the_stack_with_no_layer": -0.091}, "r2SCAN": {"vacuum_step_hafnia_less_silica_eV": 2.068, "slab_gap_eV": 1.567, "highest_filled_state_shares": {"O": 0.94, "Si": 0.0, "Hf": 0.06, "Y": 0.0, "P": 0.0}, "lowest_empty_state_shares": {"O": 0.6, "Si": 0.4, "Hf": 0.0, "Y": 0.0, "P": 0.0}, "threshold_shift_V": -3.037, "largest_force_left_eV_per_angstrom": 1.421, "dopants": {"P": {"effective_coordination_number": 3.92, "oxygen_bond_angstrom": 1.541, "share_of_its_oxygens_on_Si": 0.06, "share_of_its_oxygens_on_Hf": 0.38}, "Y": {"effective_coordination_number": 4.77, "oxygen_bond_angstrom": 2.224, "share_of_its_oxygens_on_Si": 0.11, "share_of_its_oxygens_on_Hf": 0.39}}, "Si_O_Si_bridges": 46, "oxygens_on_one_Si": 3, "O_O_bonds": 0}, "structure_from_the_learned_potentials": {"cell_angstrom": [10.5, 10.5, 30.0], "elements": "O O O Si O O Si O O Si Si Si O O Si Si O Si O Si O Si Si Si O O Si O Si O O O Si Si O O Si O O Si O O Si O O O O O O O O O O Si O Si Si O O Si O O O O O O O O Si O O O O Hf Hf O O O O O O O O Hf Hf O O Hf O O O Hf O O O O Hf Hf O O O O Hf O Hf O O O Hf O Hf Hf O O O O O Hf Hf Hf O O O Hf Hf O O Hf O Hf O O O Hf O Hf O O O O Hf O Hf O O Y P O O O O O O P Y O O O Y Y P P O O O O O O", "tags": "011011110011110001000010000011011101011110111101000011001110011110001010212112212221211212111111112222111222212212111221122122111222221121122211111111111111111111111111", "positions_angstrom": [[9.99, 1.163, 5.491], [6.693, 1.29, 10.911], [4.184, 8.365, 13.026], [6.334, 0.602, 7.281], [10.128, 8.382, 9.44], [8.232, 5.225, 12.646], [8.935, 3.868, 13.24], [0.38, 9.487, 11.479], [8.33, 4.993, 7.983], [7.31, 4.896, 9.247], [10.402, 1.035, 8.891], [4.245, 8.514, 9.94], [8.187, 9.545, 10.848], [8.912, 3.759, 14.82], [10.016, 8.405, 7.871], [2.273, 7.023, 7.101], [2.165, 5.665, 6.203], [7.816, 6.492, 11.775], [5.89, 4.426, 8.567], [10.462, 2.546, 6.28], [2.137, 4.033, 8.272], [7.879, 7.685, 6.057], [4.05, 4.304, 11.862], [8.198, 4.75, 6.366], [9.816, 9.944, 7.37], [5.176, 10.099, 6.729], [4.969, 8.501, 6.951], [7.59, 0.715, 6.262], [6.849, 2.81, 11.452], [7.39, 6.19, 10.205], [8.616, 7.689, 7.495], [5.358, 3.332, 11.859], [1.213, 4.705, 12.216], [9.576, 8.702, 10.947], [2.608, 6.528, 8.626], [7.582, 3.648, 10.255], [9.007, 10.452, 6.045], [2.604, 3.772, 12.437], [3.741, 4.65, 10.295], [7.653, 0.344, 10.077], [2.707, 10.465, 11.945], [3.49, 7.952, 6.506], [4.92, 7.087, 12.314], [9.16, 7.396, 11.746], [9.075, 1.105, 9.708], [4.865, 0.39, 13.397], [8.546, 9.016, 5.294], [10.46, 3.689, 12.594], [6.987, 0.029, 8.646], [0.841, 7.789, 7.15], [8.214, 6.169, 5.524], [1.482, 3.083, 5.919], [4.445, 7.154, 10.761], [4.181, 9.879, 12.374], [6.249, 7.796, 6.213], [5.566, 3.624, 7.168], [2.422, 5.113, 9.479], [6.534, 7.229, 12.442], [1.227, 0.546, 9.584], [2.477, 4.132, 6.687], [10.492, 2.224, 7.862], [7.909, 2.724, 12.656], [4.916, 9.679, 10.897], [2.657, 8.955, 9.835], [4.454, 5.609, 12.76], [5.664, 2.043, 7.481], [4.088, 3.887, 6.54], [4.992, 8.235, 8.539], [1.75, 9.95, 10.761], [6.736, 4.058, 6.12], [1.228, 5.121, 10.597], [9.41, 3.754, 5.936], [3.607, 0.456, 22.692], [9.284, 0.428, 20.609], [2.194, 5.713, 23.177], [7.452, 8.876, 17.376], [10.225, 0.45, 18.66], [8.815, 2.214, 24.657], [8.817, 9.21, 24.658], [2.517, 5.807, 21.016], [1.079, 0.463, 22.892], [6.33, 3.964, 22.892], [0.757, 9.214, 24.704], [5.876, 5.313, 18.388], [10.111, 0.462, 24.284], [10.192, 2.36, 20.314], [2.627, 0.449, 18.851], [2.195, 9.213, 23.178], [2.475, 9.287, 21.082], [8.816, 5.714, 24.659], [7.74, 0.251, 19.305], [8.9, 4.073, 20.572], [7.688, 2.236, 20.995], [7.221, 7.209, 19.198], [7.552, 4.103, 19.11], [7.623, 8.994, 21.077], [9.05, 7.465, 20.582], [6.529, 2.124, 19.196], [8.858, 7.457, 22.7], [3.565, 9.211, 24.65], [8.859, 0.458, 22.701], [0.757, 2.214, 24.705], [1.245, 1.94, 18.942], [5.276, 0.376, 18.97], [3.521, 3.966, 20.594], [6.331, 0.465, 22.892], [3.606, 3.96, 22.694], [1.078, 3.963, 22.889], [4.858, 7.463, 24.279], [1.047, 2.413, 17.08], [7.447, 9.214, 23.185], [2.193, 2.214, 23.177], [4.978, 5.289, 20.109], [6.005, 2.213, 24.706], [7.916, 5.749, 21.196], [5.638, 3.4, 17.818], [10.116, 9.146, 20.772], [4.858, 0.462, 24.278], [10.111, 3.962, 24.283], [8.734, 0.139, 17.43], [3.682, 5.479, 17.824], [1.08, 7.462, 22.891], [6.332, 7.464, 22.894], [1.348, 5.81, 18.713], [4.858, 3.963, 24.278], [6.005, 5.713, 24.706], [0.361, 8.719, 14.123], [6.24, 9.186, 19.56], [2.044, 3.886, 19.181], [7.445, 2.214, 23.184], [3.564, 2.211, 24.648], [3.566, 5.714, 24.649], [0.758, 5.712, 24.704], [10.111, 7.462, 24.283], [6.037, 1.712, 15.07], [3.485, 7.674, 20.508], [3.608, 7.459, 22.693], [4.724, 8.031, 18.78], [2.876, 4.813, 15.453], [8.856, 3.961, 22.701], [7.446, 5.714, 23.186], [6.005, 9.215, 24.705], [3.782, 0.51, 20.539], [2.423, 2.095, 21.024], [0.75, 5.933, 16.905], [1.368, 6.952, 15.128], [4.711, 0.986, 14.9], [1.059, 0.698, 14.521], [4.934, 9.26, 21.007], [3.47, 7.156, 15.976], [4.887, 2.402, 20.414], [2.167, 7.605, 18.945], [9.67, 10.193, 15.756], [0.546, 9.885, 15.087], [7.002, 3.37, 15.974], [1.493, 9.262, 16.175], [3.579, 1.991, 14.869], [1.186, 5.911, 13.224], [1.619, 2.789, 15.153], [3.309, 9.194, 17.418], [3.839, 5.66, 16.289], [8.014, 7.479, 17.834], [7.635, 6.272, 17.013], [4.474, 10.339, 15.863], [7.772, 1.834, 17.311], [9.423, 7.754, 18.352], [5.352, 5.366, 16.105], [10.188, 5.653, 19.966]]}, "structure_after_r2SCAN": {"cell_angstrom": [10.5, 10.5, 30.0], "elements": "O O O Si O O Si O O Si Si Si O O Si Si O Si O Si O Si Si Si O O Si O Si O O O Si Si O O Si O O Si O O Si O O O O O O O O O O Si O Si Si O O Si O O O O O O O O Si O O O O Hf Hf O O O O O O O O Hf Hf O O Hf O O O Hf O O O O Hf Hf O O O O Hf O Hf O O O Hf O Hf Hf O O O O O Hf Hf Hf O O O Hf Hf O O Hf O Hf O O O Hf O Hf O O O O Hf O Hf O O Y P O O O O O O P Y O O O Y Y P P O O O O O O", "tags": "011011110011110001000010000011011101011110111101000011001110011110001010212112212221211212111111112222111222212212111221122122111222221121122211111111111111111111111111", "positions_angstrom": [[9.99, 1.163, 5.491], [6.672, 1.298, 10.897], [4.192, 8.418, 12.959], [6.334, 0.602, 7.281], [10.15, 8.347, 9.439], [8.242, 5.218, 12.548], [9.02, 3.901, 13.135], [0.394, 9.549, 11.453], [8.33, 4.993, 7.983], [7.31, 4.896, 9.247], [10.445, 1.222, 9.064], [4.238, 8.529, 9.933], [8.222, 9.563, 10.801], [9.08, 3.774, 14.69], [10.016, 8.405, 7.871], [2.273, 7.023, 7.101], [2.165, 5.665, 6.203], [7.826, 6.516, 11.752], [5.89, 4.426, 8.567], [10.462, 2.546, 6.28], [2.137, 4.033, 8.272], [7.879, 7.685, 6.057], [4.1, 4.295, 11.812], [8.198, 4.75, 6.366], [9.816, 9.944, 7.37], [5.176, 10.099, 6.729], [4.969, 8.501, 6.951], [7.59, 0.715, 6.262], [6.897, 2.815, 11.44], [7.402, 6.205, 10.174], [8.616, 7.689, 7.495], [5.422, 3.354, 11.848], [1.293, 4.644, 12.202], [9.609, 8.719, 10.933], [2.608, 6.528, 8.626], [7.606, 3.632, 10.215], [9.007, 10.452, 6.045], [2.682, 3.657, 12.363], [3.802, 4.62, 10.238], [7.646, 0.363, 10.078], [2.81, 10.563, 11.909], [3.49, 7.952, 6.506], [4.92, 7.109, 12.305], [9.172, 7.433, 11.748], [9.061, 1.184, 9.751], [5.138, 0.366, 13.271], [8.546, 9.016, 5.294], [10.454, 3.7, 12.327], [6.987, 0.029, 8.646], [0.841, 7.789, 7.15], [8.214, 6.169, 5.524], [1.482, 3.083, 5.919], [4.413, 7.172, 10.749], [4.27, 9.921, 12.335], [6.249, 7.796, 6.213], [5.566, 3.624, 7.168], [2.468, 5.114, 9.475], [6.534, 7.251, 12.387], [1.278, 0.697, 9.696], [2.477, 4.132, 6.687], [10.492, 2.224, 7.862], [7.98, 2.717, 12.614], [4.954, 9.694, 10.832], [2.656, 9.015, 9.82], [4.433, 5.624, 12.684], [5.664, 2.043, 7.481], [4.088, 3.887, 6.54], [4.992, 8.235, 8.539], [1.799, 10.006, 10.797], [6.736, 4.058, 6.12], [1.309, 5.15, 10.601], [9.41, 3.754, 5.936], [4.569, 0.574, 22.605], [10.174, 0.413, 20.516], [3.156, 5.83, 23.09], [8.369, 9.023, 17.27], [11.093, 0.613, 18.562], [9.777, 2.332, 24.57], [9.779, 9.328, 24.571], [3.429, 5.901, 20.939], [2.041, 0.581, 22.805], [7.292, 4.082, 22.805], [1.719, 9.332, 24.617], [6.853, 5.369, 18.287], [11.073, 0.58, 24.197], [11.118, 2.487, 20.264], [3.504, 0.545, 18.794], [3.157, 9.33, 23.091], [3.455, 9.373, 20.956], [9.778, 5.832, 24.572], [8.645, 0.383, 19.163], [9.802, 4.127, 20.516], [8.607, 2.345, 20.905], [8.124, 7.426, 19.177], [8.43, 4.185, 19.052], [8.645, 9.237, 20.986], [9.955, 7.537, 20.493], [7.458, 2.238, 19.099], [9.82, 7.575, 22.613], [4.527, 9.328, 24.563], [9.821, 0.576, 22.614], [1.718, 2.332, 24.618], [2.144, 2.048, 18.938], [6.163, 0.523, 18.924], [4.478, 4.086, 20.511], [7.293, 0.583, 22.805], [4.568, 4.078, 22.607], [2.039, 4.08, 22.802], [5.82, 7.58, 24.192], [1.996, 2.457, 17.048], [8.409, 9.332, 23.098], [3.155, 2.332, 23.09], [5.818, 5.531, 19.931], [6.966, 2.331, 24.618], [8.826, 5.856, 21.095], [6.495, 3.485, 17.71], [11.098, 9.187, 20.581], [5.82, 0.58, 24.191], [11.073, 4.08, 24.196], [9.616, 0.29, 17.288], [4.999, 5.641, 17.315], [2.042, 7.58, 22.804], [7.294, 7.582, 22.807], [2.201, 5.858, 18.705], [5.82, 4.08, 24.191], [6.967, 5.83, 24.619], [1.311, 8.706, 14.033], [7.156, 9.362, 19.515], [3.06, 4.018, 19.028], [8.407, 2.332, 23.097], [4.526, 2.329, 24.561], [4.527, 5.832, 24.562], [1.72, 5.83, 24.617], [11.073, 7.58, 24.196], [7.022, 0.901, 14.871], [4.473, 7.723, 20.448], [4.57, 7.576, 22.606], [5.604, 8.242, 18.742], [3.632, 4.637, 15.339], [9.818, 4.079, 22.614], [8.408, 5.831, 23.099], [6.967, 9.333, 24.618], [4.705, 0.608, 20.476], [3.359, 2.22, 20.91], [1.631, 5.958, 16.9], [2.198, 6.826, 15.066], [5.559, 0.633, 14.837], [2.304, 0.498, 14.638], [5.922, 9.389, 20.991], [4.444, 6.939, 15.287], [5.837, 2.568, 20.329], [3.146, 7.593, 18.851], [10.631, 10.301, 15.629], [1.495, 9.778, 15.096], [7.277, 2.992, 15.664], [2.245, 8.999, 16.228], [4.892, 2.001, 15.14], [1.396, 5.769, 13.282], [2.752, 2.618, 15.209], [4.013, 9.239, 17.539], [4.858, 5.524, 15.767], [8.827, 7.612, 17.751], [8.212, 6.465, 16.972], [5.047, 10.013, 15.694], [8.54, 1.887, 17.136], [10.277, 7.693, 18.159], [6.154, 4.945, 15.202], [11.087, 5.747, 19.926]]}, "notes_on_the_results": {"known_limit": "The melt's height was fixed by an assumed volume for each oxide, mostly near its crystal's, so the added thickness largely repeats that input, and says little about which volumes suit a glass. Also, the blank's own HfO₂ opens about two Si–O–Si bridges a cell, and leaves about four more oxygens on one Si, so a gain in bridges against the blank needn't mean that a layer makes any. "}, "run_times": ["melt and quench of 2 cells with the learned potential PET-MAD, 64 runs (168 atoms): 2,067 to 4,628 s each on 4 vCPUs (AMD EPYC, Intel Xeon).", "r²SCAN relaxation, 128 runs (168 atoms): 126 to 1,154 s each on 16 vCPUs (AMD EPYC, Intel Xeon).", "HSE06 single point, 4 runs (168 atoms): 426 to 1,003 s each on 16 vCPUs (AMD EPYC, Intel Xeon)."]}